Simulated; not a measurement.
{"formula": "RhCu3", "space_group": "Pm-3m", "property": "plasma frequency and Fermi velocity", "method": {"name": "r²SCAN", "program": "The DFT code and BoltzTraP2 26.3.1", "known_error": "In our tests on 28 metals, its plasma frequencies missed the measured ones by 13% in the median and were mostly too high, most of all in the magnets Fe and FeSn, at 1.7 and 2.6 times the measured."}, "notes": ["BoltzTraP2 interpolated the bands from 385 irreducible k-points. The sums over the Fermi surface are at 300 K, without spin–orbit coupling. The plasma frequency is Drude's, unscreened. All electrons are taken to have one mean free path λ, which isn't calculated. Correlations that make electrons heavier are left out."], "values": {"plasma_frequency_eV": 5.08, "rms_fermi_velocity_1e5_m_per_s": 4.09, "resistivity_times_mean_free_path_1e-16_ohm_m2": 8.24}, "structure": {"cell": {"a": 3.647}, "sites": [["Rh", "1a", 0, 0, 0], ["Cu", "3c", 0, 0.5, 0.5]], "relaxed_in": "r²SCAN", "starting_structure": "a calculated one from the Open Quantum Materials Database"}, "ground_state": {"method": "r²SCAN", "program": "dft", "energy_above_hull_meV_per_atom": 41, "magnetic_order": "none"}, "notes_on_the_results": {"notes": ["On their own k-mesh, these sums have 0.72 states per eV and atom at the Fermi level.", "The remaining notes are on the crystal's structure and ground state.", "Another structure of this formula, one from Alexandria in space group Pnma, lies 31 meV per atom below the crystal."]}, "run_times": {"this_property": ["r²SCAN single point with band energies, 5 runs (4 atoms, 11×11×11 k-mesh): from 6 s (bands at 70 k-points) to 18 s (bands at 320 k-points) on 4 vCPUs (Intel Xeon), summing to 55 s.", "BoltzTraP2, band interpolation and Boltzmann transport, 3 runs (4 atoms, 8 bands): from 15 s (70 irreducible k-points) to 20 s (168 irreducible k-points) on 4 vCPUs (AMD EPYC), summing to 51 s.", "Together these used 7.1 vCPU-minutes."]}}